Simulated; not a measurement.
{"formula": "Cu2BeSiS4", "space_group": "I-42m", "property": "point defect", "of": {"defect": "N on S's site"}, "method": {"name": "DD-RSH-CAM supercell at one k-point, with the atoms held where r²SCAN left them after a search in PBEsol, and corrected for its size", "program": "VASP 6.6.1, with our DFT code for the band gap and the permittivities, and pydefect 0.10.1 for the correction", "known_error": "Four deep acceptors' levels were 0.4 to 1.2 eV deeper than measured."}, "notes": ["Charges from +1 to −1 were calculated, in a supercell of 48 atoms whose images lie 9.5 Å apart. There, at one mean-value k-point, away from Γ, VASP relaxed ten defect structures with PBEsol, and then, with r²SCAN, the best at each charge that the defect held. A relaxation stops, often at its first step in the second functional, once it is predicted to gain under 4 meV more in the first or 8 meV in the second, and that gain is counted. One that runs out of steps may have up to 50 meV left. The size correction (after Kumagai and Oba) uses a static permittivity of 8.3 to 8.8 by axis.", "Only the nearest neighbours are listed, so longer bonds may be left out.", "The remaining notes are on the crystal's structure and ground state.", "r²SCAN puts Cu's and Ag's filled d levels too high, so such a compound's gap is typically 0.6 to 1.1 eV too narrow, and can close."], "caution": "Some of these results are doubtful; see the notes after them.", "values": {"host_band_gap_eV": 3.29, "stable_charges": [0, -1], "transition_levels": [{"charges": "0/-1", "above_valence_band_eV": 1.16, "below_conduction_band_eV": 2.13}]}, "structure": {"cell": {"a": 5.005, "c": 10.596}, "sites": [["Cu", "4d", 0, 0.5, 0.25], ["Be", "2a", 0, 0, 0], ["Si", "2b", 0, 0, 0.5], ["S", "8i", 0.2493, 0.2493, 0.1158]], "relaxed_in": "r²SCAN", "starting_structure": "a calculated one, made by putting other elements into a structure from the Materials Project or the Crystallography Open Database and relaxing it with the learned potential PET-OMat"}, "ground_state": {"method": "r²SCAN", "program": "our DFT code", "energy_above_hull_meV_per_atom": 35, "magnetic_order": "none"}, "notes_on_the_results": {"notes": ["VASP then ran DD-RSH-CAM on three of the defect's structures and on the perfect cell, with the atoms held. Those are the states that were stable in r²SCAN or might become so, and the hybrid hasn't tested any other charge. The valence-band top is the perfect cell's highest level, moved by r²SCAN's step from its k-point to the true top, and the gap of 3.3 eV is DD-RSH-CAM's by our DFT code. DD-RSH-CAM's share of exact exchange falls from 100% at short range to 15% at long range, which is the inverse of the crystal's electronic permittivity, and is half way between at 0.4 Å. In our tests DD-RSH-CAM gives Cu₂O its measured gap, but makes those of CuCl, CuBr and CuI 0.5 to 0.8 eV too wide.", "As the Fermi level rises through the gap, the defect's charge goes from 0 to −1. (0/−1) lies 1.16 eV above the valence-band top and 2.13 eV below the conduction-band bottom. No positive state was found to be stable in the gap.", "Counting from the valence-band top, the study from r²SCAN's energies, in HSE06's gap of 2.7 eV, has (0/−1) at 0.86 eV. That puts (0/−1) 1.85 eV below HSE06's conduction-band bottom.", "At a charge of −1, it has 1 Be at 1.65 Å, 1 Si at 1.69 Å and 2 Cu at 2.01 Å, where S had 1 Be at 2.15 Å, 1 Si at 2.16 Å and 2 Cu at 2.27 Å, and lies 0.3 Å off the site. At a charge of 0, with one unpaired electron and 70% of the atoms' spin on one Cu, it has 1 Be at 1.71 Å, 1 Si at 1.73 Å and 2 Cu at 1.95 Å, where S had 1 Be at 2.15 Å, 1 Si at 2.16 Å and 2 Cu at 2.27 Å, and lies 0.3 Å off the site.", "At a charge of 0, DD-RSH-CAM leaves a force of 1.0 eV/Å, net of any in the perfect cell, on an atom, so that state might gain up to some tenths of an eV by relaxing.", "The remaining notes are on the crystal's structure and ground state.", "The crystal lies 35 meV per atom above another structure of this formula, one from our own calculations in space group I-4."]}, "run_times": {"this_property": ["Our DFT code, r²SCAN DFPT permittivity and Born charges with their ground state (8 atoms, 128 k-points, further k-points of its own for the field's response): 28 s on 4 vCPUs (AMD EPYC).", "Our DFT code, RPA@r²SCAN dielectric matrix at one q-point with its ground state (8 atoms, 9 k-points, 1,191 empty bands, 150 eV screening cutoff): 43 s on 16 vCPUs (Intel Xeon).", "Our DFT code, DD-RSH-CAM single point (8 atoms, 75 k-points): 33 s on 16 vCPUs (Intel Xeon).", "Our DFT code, DD-RSH-CAM's screened stand-in single point with band energies (8 atoms, 75 k-points, bands at 4 k-points): 59 s on 16 vCPUs (Intel Xeon).", "Our DFT code, r²SCAN single point (8 atoms, 75 k-points): 7 s on 4 vCPUs (AMD EPYC).", "Our DFT code, HSE06 single point with band energies (8 atoms, 75 k-points, bands at 4 k-points): 46 s on 16 vCPUs (AMD EPYC).", "Our DFT code, r²SCAN single point with band energies (8 atoms, 147 k-points, bands at 4 k-points): 11 s on 4 vCPUs (AMD EPYC).", "Our DFT code, r²SCAN DFPT Γ-point phonons, permittivity and Born charges with their ground state (8 atoms, 128 k-points, further k-points of its own for the field's response): 20 s on 16 vCPUs (AMD EPYC).", "pydefect, finite-size charge corrections, 15 runs: 2 to 3 s each on 4 vCPUs, summing to 35 s.", "Its runs, timed or not, include those on the perfect crystal, and the semilocal search for the defect's structures."]}}